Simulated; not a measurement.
{"formula": "AuV2O6", "space_group": "C2/c", "property": "magnetic ground state among collinear orders", "method": {"name": "r²SCAN+U (U = 1 eV on V)", "program": "dft", "known_error": "On oxides and halides with a U in our tests, it told rightly whether a magnet has a net moment or is an antiferromagnet in 158 of 184, missed measured ordered moments by 0.3 μB on average, and gave an order to 10 of 11 that really have none. Its competing phases and elements may have used any of our builds. Put on one zero, their energies agreed within 0.13 meV per atom in nine of ten, but about one magnetic run in fifty ended in another state."}, "notes": ["The moments are spins alone, and a site's is that within a sphere whose radius is about 0.4 of its atom's shortest bond.", "A label such as O1 counts that element's sites, in the structure's order.", "The values with spin–orbit coupling rest on a further run, with no atom moved and the spins started along c. All the others leave it out."], "caution": "Some of these results are doubtful; see the notes after them.", "structure": {"cell": {"a": 12.216, "b": 8.086, "c": 5.919, "beta": 117.43}, "sites": [["Au", "4e", 0, 0.1793, 0.25], ["V", "8f", 0.2246, 0.3964, 0.2287], ["O", "8f", 0.1248, 0.1444, 0.6274], ["O", "8f", 0.1531, 0.2121, 0.1857], ["O", "8f", 0.178, 0.4865, 0.923]], "relaxed_in": "r²SCAN+U (U = 1 eV on V)", "starting_structure": "a calculated one from the Alexandria database"}, "values": {"magnetic_order": "antiferromagnetic", "kind_of_order_is_decided_in_this_method": true, "net_moment_μB_per_formula_unit": 0.0, "site_moments_μB": {"Au": [0.33, -0.33], "O1": [0.03, -0.03], "O2": [0.04, -0.04]}, "with_spin_orbit": {"sizes_of_spin_moments_μB": {"Au": 0.3}}, "without_it_on_the_same_k_points": {"sizes_of_spin_moments_μB": {"Au": 0.33}}, "list_of_orders": [{"order": "the ground state's order (spins opposed in none of the Au–Au pairs at 4.15 Å and all at 5.52 Å)", "energy_meV_per_magnetic_atom": -28}, {"order": "spins opposed in all of the Au–Au pairs at 4.15 Å and all at 5.52 Å", "energy_meV_per_magnetic_atom": -24}, {"order": "no moments", "energy_meV_per_magnetic_atom": 0}]}, "ground_state": {"method": "r²SCAN+U", "program": "dft", "energy_above_hull_meV_per_atom": 93}, "notes_on_the_results": {"notes": ["By their coarse meshes of k-points, the list's energies can be several meV off.", "Another structure of this formula, one built by analogy with a form of CuV₂O₆, in space group P-1, lies 41 meV per atom below the crystal.", "Spins are parallel out to 4.14 Å, and opposed in all of the Au–Au pairs at 5.54 Å and in none at 5.92 Å. The spins form alternating (100) layers, 5.4 Å apart.", "This is the lowest state found from eight collinear starts. The list's distances and energies, per Au, are from rougher runs with fewer k-points, on the structure relaxed from parallel spins. With the two compared states relaxed and with the full k-points, this state lies 34 meV per Au below the state without moments. In the list, the state at 0 is a metal.", "The ground state's band edges weren't searched for again with spin–orbit coupling, so its gap with that may be too wide.", "The crystal has moments on Au, which has no U, and in our tests on such compounds the gap in r²SCAN+U was typically a third of HSE06's."]}}